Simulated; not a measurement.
{"formula": "Y3Ni13B2", "space_group": "P6/mmm", "property": "vacancy", "of": {"defect": "Ni vacancy", "site": ["Ni", "4h", "1/3", "2/3", 0.3198], "charge": 0}, "method": {"name": "r²SCAN supercell, relaxed in a fixed cell", "program": "dft", "known_error": "In 25 pure metals the vacancy's energy was 0.3 eV from the measured one on average and up to 1.1 eV off; no alloy or metallic compound was checked, and of magnetic compounds only two oxides, whose O vacancies were 0.3 and 0.9 eV too high."}, "notes": ["It is in an antiferromagnetic supercell of 108 atoms that repeats every 8.5 Å.", "In the compound the chemical potential of Ni is at most its element's, and wherever it is lower, the vacancy costs less by as much.", "An element's sites are numbered in the order in which the structure lists them."], "caution": "The crystal's structure or ground state is in some doubt; see the notes after the results.", "structure": {"cell": {"a": 4.911, "c": 10.795}, "sites": [["Y", "1a", 0, 0, 0], ["Y", "2e", 0, 0, 0.3272], ["Ni", "3g", 0.5, 0, 0.5], ["Ni", "4h", "1/3", "2/3", 0.3198], ["Ni", "6i", 0.5, 0, 0.1338], ["B", "2c", "1/3", "2/3", 0]], "relaxed_in": "r²SCAN", "starting_structure": "a calculated one from the Materials Project"}, "values": {"formation_energy_with_its_atom_put_in_its_element_eV": 1.13, "the_same_with_no_atom_moved_eV": 1.28, "element_as": "ferromagnetic fcc Ni (space group Fm-3m)", "change_of_net_moment_muB": 0.4}, "ground_state": {"method": "r²SCAN", "program": "dft", "energy_above_hull_meV_per_atom": 2, "magnetic_order": "antiferromagnetic", "kind_of_order_is_decided_in_this_method": false}, "notes_on_the_results": {"notes": ["Of the sites that DFT relaxed, the cheapest is Ni2.", "Relaxing moves the nearest atoms: 9 Ni by between 0.01 Å inwards and 0.12 Å outwards; 3 Y by 0.15 Å inwards.", "A learned potential (PET-OMat) gave DFT its first guesses, and found no other low minimum by pushing the atoms around this vacancy. Also relaxed: Ni1, 0.82 eV higher (its largest move is Ni's 0.04 Å); Ni3, 0.98 eV higher (its largest move is Y's 0.07 Å). That comparison is only on the relaxation's coarser k-points.", "The remaining notes are on the crystal's structure and ground state.", "The magnetic order is undecided, since the lowest states are too close to rank with confidence. DFT often gives a metal weak moments that the real one lacks, so this one's may not be real."]}, "run_times": {"this_property": ["The learned potential PET-OMat, relaxations of a supercell with a vacancy (107 atoms, 3 defect positions): 52 s on 16 vCPUs (AMD EPYC).", "r²SCAN relaxation in a fixed cell, 4 runs (32 k-points, spin-polarised): from 4.9 min (108 atoms, 4 steps) to 9.9 min (107 atoms, 4 steps) on 16 vCPUs (Intel Xeon), summing to 30 min.", "r²SCAN single point, 6 runs (spin-polarised): from 60 s (36 atoms, 96 k-points) to 22 min (107 atoms, 147 k-points) on 16 vCPUs (Intel Xeon), summing to 42 min.", "Together these used 19 vCPU-hours.", "Its runs, timed or not, include those on the perfect crystal, but not any shared ones behind its element's energy."]}}